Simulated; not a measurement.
{"formula": "C7H6FNO4", "space_group": "C2/c", "property": "spin–orbit splittings at the band edges", "method": {"name": "r²SCAN with spin–orbit coupling", "program": "dft", "known_error": "In our tests on 11 semiconductors with no atom heavier than tellurium, r²SCAN's split-off energies were typically 5% under the measured ones (in Carrier and Wei, arXiv:cond-mat/0403409), while its gaps are usually too narrow, and its spin splittings have had only one test against measurement (Sakano et al., arXiv:1205.3005)."}, "notes": ["The bands, and so the gap, were made self-consistent with spin–orbit coupling, with no atom moved.", "The crystal has an inversion, which with time reversal keeps every level twofold, so no band's spins are split.", "Coordinates of k are in the reciprocal axes of the conventional cell.", "The remaining notes are on the crystal's structure and ground state.", "In a crystal of molecules, the gap in r²SCAN+rVV10 was typically 35 to 45% narrower than by G₀W₀ in our tests."], "values": {"r²SCAN_gap_without_the_coupling_eV": 3.55, "r²SCAN_gap_with_the_coupling_eV": 3.55, "valence_top_at": "zone-boundary point k = (0, 1, 0)", "conduction_bottom_at": "near k = (0.46, 0, −0.27)", "valence_spin_splitting_meV": 0, "valence_spin_splitting_coefficient_α_eV_Å": 0, "conduction_spin_splitting_meV": 0, "conduction_spin_splitting_coefficient_α_eV_Å": 0}, "structure": {"cell": {"a": 11.403, "b": 11.429, "c": 5.861, "beta": 107.17}, "sites": [["C", "4e", 0, 0.085, 0.25], ["C", "8f", 0.1006, 0.2667, 0.2355], ["C", "8f", 0.1033, 0.1456, 0.2366], ["C", "8f", 0.2154, 0.0799, 0.2308], ["H", "4e", 0, -0.0099, 0.25], ["H", "4e", 0, 0.4158, 0.25], ["H", "8f", 0.1147, 0.3986, 0.7604], ["H", "8f", 0.1765, 0.3213, 0.2253], ["O", "8f", 0.1915, 0.3513, 0.7619], ["O", "8f", 0.2163, 0.0266, 0.7229], ["N", "4e", 0, 0.3227, 0.25], ["F", "4e", 0, 0.547, 0.25]], "relaxed_in": "r²SCAN+rVV10", "starting_structure": "a measured one from the Crystallography Open Database"}, "ground_state": {"method": "r²SCAN+rVV10", "program": "dft", "energy_above_hull_meV_per_atom": 161, "magnetic_order": "none"}, "notes_on_the_results": {"notes": ["Without the coupling, neither edge is a threefold level that lies clear of the other bands, so no split-off energy is given.", "The remaining notes are on the crystal's structure and ground state.", "Its volume ends 6% smaller than in the measured structure from which it began. The calculation leaves out thermal and zero-point expansion."]}, "run_times": {"this_property": ["r²SCAN single point (38 atoms, 30 k-points): 12 s on 4 vCPUs (Intel Xeon).", "r²SCAN single point (38 atoms, 120 k-points): 10 s on 16 vCPUs (Intel Xeon).", "r²SCAN single point with band energies, 2 runs (38 atoms, 30 k-points): 5 s (bands at 16 k-points) and 9 s (bands at 65 k-points) on 16 vCPUs (AMD EPYC).", "r²SCAN+SOC single point with band energies (38 atoms, 30 k-points, with a search for the band edges over many further k-points): 22 s on 16 vCPUs (AMD EPYC).", "Together these used 13 vCPU-minutes."]}}